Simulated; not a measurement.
{"property": "capture of carriers at a defect's level", "host": "4H-SiC", "formula": "SiC", "space_group": "P6_3mc", "defect": "C on a site of Si next to O on a site of C", "symbol": "C_Si–O_C", "level": "(+1/0)", "lies_on": "the hexagonal site of C and the quasi-cubic site of Si", "series": ["Capture at the levels of C_Si–O_C in 4H-SiC", "Capture at the (+1/0) level of C_Si in 4H-SiC, alone and with a neighbouring defect", "Capture at the (+1/0) level of O_C in 4H-SiC, alone and with a neighbouring defect"], "method": "Every value is calculated by DFT, and not measured, in our plane-wave PAW DFT code. Each is under its method's name: the screened hybrid HSE06; DD-r²SCAN, which is r²SCAN with a share of 1/ε∞ = 0.151 of unscreened exact exchange; the middle-range hybrid HISS; or plain r²SCAN, whose gap is too narrow. The cell has 160 sites, on r²SCAN's lattice, with a shifted 2×2×2 k-mesh and smooth cutoffs centred on 510 eV (HSE06 and HISS) and 540 eV (DD-r²SCAN and r²SCAN). Each charge's start came from a search of many sites, shapes and spins in r²SCAN and HSE06, on an earlier build. HSE06 relaxed those starts. To find two states that a downhill path joins, one charge's structure is then given the other charge and relaxed. Each method relaxed both states at those spins, and followed each along the line through the minima, with closed shells kept unpolarised. Lower electronic states were searched for at both minima's structures, and not at the other points. The points take a looser SCF tolerance than the default, which moved a test's energy by under 0.2 meV. Where the carrier leaves its orbital on the defect, the difference of the two curves is extended as a straight line. Levels have Kumagai and Oba's correction (Phys. Rev. B 89, 195205), and count from that method's own band edges. The ions beyond the cell are added, as a second vibration that a point charge displaces, to the relaxation energies, Huang–Rhys factors, light, barriers and cross-sections. Cross-sections follow Alkauskas, Yan and Van de Walle (Phys. Rev. B 90, 075202), on each method's anharmonic curves. All take HSE06's electron–phonon coupling with the bands within 26 meV of the edge, uncorrected for the cell's charge, and a point charge's Sommerfeld factor at HSE06's harmonic mean mass. That analysis is by our own code. There is no spin–orbit coupling, dispersion term, vibrational entropy or narrowing of the gap by vibrations.", "lab_check": {"result": "This kind missed most of the marks that were set before it was compared with measurements. Only its levels passed. The figures are HSE06's, mostly for Si, Ge and GaN, and no gate oxide or silicon nitride was checked.", "levels": "Passed in HSE06 and DD-r²SCAN, and missed in the other two. 55 of 57 were found, and missed by 0.13 eV on average (10% of the gap), and by up to 0.67. DD-r²SCAN's missed by 0.13, HISS's by 0.18 and r²SCAN's by 0.28. Differences within a host missed by 0.14 eV, which is 90% of their mean size, though those over 0.2 eV had the right sign in 93% of pairs. The only three in oxides (Ga₂O₃ and ZnO) were all about 0.4 eV too shallow (34 to 71% of their depth). HSE06's gaps of GaN and AlN are 8% too narrow, and the other hybrids' 5 to 16% too wide. Oxides' gaps may be further off.", "relaxation_energies": "Missed. 20 were too large by 0.17 eV on average (53% of the measured mean), as an offset and not a factor, and the other hybrids' were larger still. In GaN about 0.07 eV of that comes from how the measured ones are defined. Changes within a host were good to 28%, and those over 0.1 eV had the right sign in 96% of pairs. Ten phonon energies were 37% too low, largely as they leave out the ions beyond the cell.", "light": "Missed. All 16 energies were too low, by 0.45 eV on average (17%; DD-r²SCAN's missed by 12% and HISS's by 11%) and by up to 1.3 in ZnO, though changes over 0.2 eV within a host all had the right sign. Ten widths in GaN were within 11% on average, but their order was unreliable.", "cross_sections": "Missed badly. 30 of 44 got a value. The 16 that release under three times their relaxation energy were off by a median factor of 10, and by up to 10⁵. The other 14 were off by a median factor of about 6,000, and by up to 10¹⁰ or more, nearly all too low, as were all 7 at attractive centres.", "barriers": "Missed. The cross-sections' own had a value for only 11, which missed by 0.02 eV on average, or as much as their size. Of the 16 classical barriers on the curves, 8 were under 0.1 eV, and the rest were 0.12 to 2.3 eV. So a high barrier or a small cross-section here doesn't show that the real capture is slow."}, "known_error": "A random sample, of 69 levels of 25 defects, was repeated in HSE06 in a cell about twice as large, at one k-point. In gaps over 2 eV the levels moved by 0.3% of the gap on average, the relaxation energies by 1.5% of their mean and the barriers by 5% of theirs. In narrower gaps those were 1.3%, 7% and 27%, the last mostly in a few cases. Cross-sections typically moved under twofold, but at worst by over 10⁵ (in Ge). By the later, fuller set of those repeats, about one in nine distances between the minima, and one in seven Huang–Rhys factors, moved by 10% or more. Searching 26 crossings in all coordinates changed their barriers by about 20% of their mean, and lowered 5 by over 0.1 eV. In a small cell, VASP's HSE06 repeated 172 sums of the two relaxation energies to 0.3% of their mean in the wider gaps, and to 0.5% in the narrower. In one more it ended in another electronic state, and was 55% higher. A barrier that rests on an extended curve is rough. Searching 61 defects again, with three times the random moves, found a lower state at 7 of their 183 stable charges (4%).", "definitions": "Q is the mass-weighted distance along the straight line from the higher charge's minimum (x = 0) to the lower's (x = 1). A charge's relaxation energy is its energy at the other's structure above its own minimum. Its phonon energy is from the cell's curvature along Q about that minimum, and its Huang–Rhys factor counts the phonons in its relaxation. A barrier on the curves is the least classical energy at which the two states meet, with the carrier at its band's edge. Tunnelling or a crossing off the line can make a real activation energy far lower, and a repulsive centre's field adds to it. Marcus's is (released − λ)²/4λ, for the mean relaxation energy λ, where the two are within twofold. A capture is inverted if it releases more than the final charge's relaxation energy. Light's energies are vertical ones, between the level and that band's edge. They're given where they lie in the gap and both charges keep the carrier on the defect, and don't show that it glows. A width is at half height, for a Gaussian. It takes one vibration along the line for all those in the cell, and so is narrower than they would give wherever soft and stiff ones both take part. A cross-section is for direct capture by many phonons alone, into one final structure, and is the coefficient over √(3kT/m), with the density-of-states mass. It leaves out capture through excited or hydrogen-like states, other vibrations, Auger capture and light, so a real one can be far larger. The carrier is taken to be in its band, though many oxides trap holes by themselves. A host's atom between the sites, with an empty site beside it, has sometimes just swung aside by about 1 Å, with its bonds whole. A small v is a vacancy.", "notes_with_values_in_HSE06_unless_they_name_another_method": ["Some of these results are doubtful; see the notes after them."], "band_gap_eV": {"HSE06": 3.14, "DD-r²SCAN": 3.5, "HISS": 3.68, "r²SCAN": 2.61}, "level_above_valence_band_eV": {"HSE06": 2.53, "DD-r²SCAN": 2.77, "HISS": 2.98, "r²SCAN": 2.16}, "distance_between_the_minima_u½Å": {"HSE06": 1.04, "DD-r²SCAN": 1.16, "HISS": 1.19, "r²SCAN": 1.01}, "longest_move_of_an_atom_Å": {"HSE06": 0.23, "DD-r²SCAN": 0.26, "HISS": 0.27, "r²SCAN": 0.23}, "part_of_each_relaxation_energy_from_ions_beyond_the_cell_eV": 0.09, "states": [{"charge": 1, "net_spin_μB": 1, "structure_in_HSE06": "One C lies 0.52 Å from a 4-fold site of Si, with 3 C at 1.56 to 1.57 Å. One O lies 0.38 Å from a 4-fold site of C, with 3 Si at 1.83 Å. Those two atoms are 2.79 Å apart.", "relaxation_energy_eV": {"HSE06": 0.63, "DD-r²SCAN": 0.74, "HISS": 0.81, "r²SCAN": 0.58}, "phonon_energy_meV": {"HSE06": 63, "DD-r²SCAN": 64, "HISS": 65, "r²SCAN": 63}, "Huang_Rhys_factor": {"HSE06": 9.3, "DD-r²SCAN": 11.0, "HISS": 12.0, "r²SCAN": 8.4}}, {"charge": 0, "net_spin_μB": 0, "structure_in_HSE06": "One C lies 0.76 Å from a 4-fold site of Si, with 3 C at 1.60 Å. One O lies 0.37 Å from a 4-fold site of C, with 3 Si at 1.82 to 1.83 Å. Those two atoms are 3.00 Å apart.", "relaxation_energy_eV": {"HSE06": 0.34, "DD-r²SCAN": 0.37, "HISS": 0.42, "r²SCAN": 0.29}, "phonon_energy_meV": {"HSE06": 51, "DD-r²SCAN": 52, "HISS": 55, "r²SCAN": 46}, "Huang_Rhys_factor": {"HSE06": 5.6, "DD-r²SCAN": 6.1, "HISS": 6.8, "r²SCAN": 5.0}}], "electron_capture": {"reaction": "C_Si–O_C(+1) + e⁻ → C_Si–O_C(0)", "centre": "attractive", "energy_released_eV": {"HSE06": 0.61, "DD-r²SCAN": 0.73, "HISS": 0.7, "r²SCAN": 0.44}, "barrier_on_the_curves_eV": {"DD-r²SCAN": "not found, as the level stops moving", "r²SCAN": 0.04}, "Marcus's_barrier_eV": {"HSE06": 0.01, "HISS": 0.0}, "emitted_light_eV": {"HSE06": 0.28, "DD-r²SCAN": 0.37, "HISS": 0.27, "r²SCAN": 0.16}, "absorbed_light_that_frees_the_carrier_eV": {"HSE06": 1.24, "DD-r²SCAN": 1.47, "HISS": 1.51, "r²SCAN": 1.02}, "doubts_on_the_cross_section": "With the coupling at C_Si–O_C(+1) instead, HSE06 gives 2.1e-16 cm². An attractive centre often captures much faster through its hydrogen-like states.", "direct_multiphonon_cross_section_at_300_K_cm²": {"HSE06": 5.1e-15, "HISS": 6.6e-15, "r²SCAN": 1.3e-14}, "its_range_among_the_hybrids_in_decades": 0.1, "in_HSE06": {"coupling_eV_per_u½Å": 0.032, "coupling_taken_at": "C_Si–O_C(0)", "Sommerfeld_factor_at_300_K": 9.5, "coefficient_at_300_K_cm³_per_s": 1e-07, "cross_section_cm²": {"150 K": 9.6e-15, "450 K": 3.8e-15}, "its_activation_energy_near_300_K_eV": -0.02}}, "hole_capture": {"reaction": "C_Si–O_C(0) + h⁺ → C_Si–O_C(+1)", "centre": "neutral", "energy_released_eV": {"HSE06": 2.53, "DD-r²SCAN": 2.77, "HISS": 2.98, "r²SCAN": 2.16}, "barrier_rests_on_an_extended_curve_in": "HSE06 and DD-r²SCAN", "Marcus's_barrier_eV": {"HSE06": 2.17, "HISS": 2.27}, "emitted_light_eV": {"HSE06": 1.9, "DD-r²SCAN": 2.03, "HISS": 2.18, "r²SCAN": 1.59}, "its_width_at_0_K_eV": {"HSE06": 0.57, "DD-r²SCAN": 0.61, "HISS": 0.64, "r²SCAN": 0.56}, "absorbed_light_that_frees_the_carrier_eV": {"HSE06": 2.87, "DD-r²SCAN": 3.14, "HISS": 3.41, "r²SCAN": 2.45}, "doubts_on_the_cross_section": "In HSE06 the capture releases over three times its relaxation energy, where one vibration gives far too little, and other routes usually take over.", "direct_multiphonon_cross_section_at_300_K_cm²": {"HSE06": 4e-23, "DD-r²SCAN": 1.9e-23, "HISS": 6.6e-24, "r²SCAN": 1.5e-21}, "its_range_among_the_hybrids_in_decades": 0.8, "in_HSE06": {"coupling_eV_per_u½Å": 0.0047, "coupling_taken_at": "C_Si–O_C(+1)", "Sommerfeld_factor_at_300_K": 1.0, "coefficient_at_300_K_cm³_per_s": 3.7e-16, "cross_section_cm²": {"150 K": 1.4e-23, "450 K": 1.8e-22}, "its_activation_energy_near_300_K_eV": 0.08}}, "agreement_between_methods": {"the_level_lies": {"in the gap's upper half": "HSE06, DD-r²SCAN, HISS and r²SCAN"}, "the_lower_barrier_on_the_curves_is": {"the electron's": "HSE06, HISS and r²SCAN"}, "the_electron's_capture_is": {"inverted": "HSE06, DD-r²SCAN, HISS and r²SCAN"}, "the_hole's_capture_is": {"inverted": "HSE06, DD-r²SCAN, HISS and r²SCAN"}, "range_of_λ_among_the_hybrids_as_percent_of_its_mean": 24}, "atoms_in_HSE06": {"orbital_that_takes_the_carrier": "By Löwdin's projections at x = 0.5 and one k-point, which can make like atoms differ, it has 48% on C1 (mostly p), and 5% on the half of the atoms that is furthest from the defect.", "bonds_and_near_distances_that_change_most_Å_from_+1_to_0": ["Si4–C5 1.886 → 1.935", "Si5–C7 1.897 → 1.944", "Si6–C6 1.890 → 1.935", "Si5–C4 1.910 → 1.870", "C3–Si6 1.910 → 1.872", "C2–Si4 1.908 → 1.870"], "columns": "atom | place at x = 0, in Å from the defect's middle | move to x = 1, in Å | moments at x = 0 and 1, in μB | Bader charges likewise", "nearest_atoms": ["C1 | 0.00 1.31 0.47 | 0.00 0.22 0.08 | 0.47 0.00 | -0.06 -0.29", "O1 | 0.00 -1.31 -0.47 | 0.00 0.01 0.01 | 0.02 0.00 | -1.71 -1.71", "C2 | -1.35 1.68 -0.23 | -0.03 0.00 -0.02 | 0.04 0.00 | -2.05 -2.16", "C3 | 1.35 1.69 -0.23 | 0.03 0.01 -0.01 | 0.04 0.00 | -2.05 -2.16", "C4 | 0.00 0.91 1.98 | 0.00 -0.01 0.03 | 0.04 0.00 | -2.06 -2.18", "Si1 | 0.00 -1.02 -2.27 | 0.00 0.01 0.01 | 0.00 0.00 | 2.93 2.93", "Si2 | 1.56 -1.92 0.27 | 0.00 0.00 0.00 | 0.01 0.00 | 2.93 2.93", "Si3 | -1.56 -1.93 0.27 | 0.00 0.01 0.00 | 0.01 0.00 | 2.93 2.93", "Si4 | -1.52 3.50 0.31 | 0.04 -0.04 0.01 | 0.04 0.00 | 2.85 2.85", "Si5 | 0.00 2.64 2.80 | 0.00 -0.02 -0.06 | 0.04 0.00 | 2.84 2.84", "Si6 | 1.52 3.51 0.31 | -0.04 -0.04 0.01 | 0.04 0.00 | 2.85 2.85", "C5 | -3.07 4.36 -0.33 | 0.01 0.00 0.01 | 0.01 0.00 | -2.85 -2.85", "C6 | 3.07 4.38 -0.34 | -0.01 0.00 0.01 | 0.01 0.00 | -2.85 -2.85", "C7 | -0.01 2.61 4.70 | 0.00 0.01 -0.01 | 0.01 0.00 | -2.85 -2.86"]}, "curves_in_HSE06": {"columns": "x | Q in u½Å | the cell's energy in eV above its own minimum, of C_Si–O_C(+1) | of C_Si–O_C(0). Brackets mark a point that the curve leaves out, as one charge's electrons are changing their state there or before it, and a dash one that wasn't obtained.", "points": ["-2.00 | -2.09 | 2.608 | 2.891", "-1.51 | -1.58 | 1.419 | 1.821", "-1.04 | -1.08 | 0.626 | 1.081", "-0.52 | -0.54 | 0.148 | 0.563", "0.00 | 0.00 | 0.000 | 0.248", "0.25 | 0.26 | 0.032 | 0.146", "0.50 | 0.52 | 0.130 | 0.070", "0.75 | 0.78 | 0.297 | 0.019", "1.00 | 1.04 | 0.540 | 0.000", "1.69 | 1.77 | 1.661 | 0.209", "2.13 | 2.23 | 2.729 | 0.643", "2.59 | 2.70 | (4.098) | 1.426", "3.05 | 3.19 | (5.355) | 2.615"]}, "host_crystal": {"primitive_cell_Å": ["3.0779 0.0000 0.0000", "-1.5390 2.6655 0.0000", "0.0000 0.0000 10.0772"], "supercell_matrix": [[0, 4, 0], [2, -1, -1], [-5, -2, 0]], "nearest_image_Å": 12.3, "means_over_directions_in_r²SCAN": {"optical_permittivity": 6.64, "static_permittivity": 10.0, "mean_longitudinal_optical_phonon_meV": 121}, "masses_of_one_band_and_valley_in_HSE06": {"electron": {"density_of_states": 0.35, "harmonic_mean": 0.34}, "hole": {"density_of_states": 1.6, "harmonic_mean": 0.68}}}, "notes_on_the_results": {"notes_with_values_in_HSE06_unless_they_name_another_method": ["In DD-r²SCAN the level stops moving along the line before it reaches the conduction band. An excited state, which an extended curve may follow, or other motions could still take it there, so this doesn't show that electrons are captured slowly."]}, "run_times": ["HSE06 relaxation and search for lower electronic states in our DFT code, 3 runs (160 atoms): 25 to 35 s each on one H100.", "HSE06 in our DFT code: both charges' relaxations, the points of both curves, and the searches for lower electronic states (160 atoms): 204 s on one H100.", "HSE06 relaxation of the perfect supercell, and band edges in the primitive cell, in our DFT code (160 atoms): 17 s on one H200.", "HSE06 electron–phonon couplings with the band edges in our DFT code (160 atoms): 140 s on one H100.", "DD-r²SCAN in our DFT code: both charges' relaxations, the points of both curves, and the searches for lower electronic states (160 atoms): 302 s on one H100.", "DD-r²SCAN relaxation of the perfect supercell, and band edges in the primitive cell, in our DFT code (160 atoms): 22 s on one H200.", "HISS in our DFT code: both charges' relaxations, the points of both curves, and the searches for lower electronic states (160 atoms): 307 s on one H100.", "HISS relaxation of the perfect supercell, and band edges in the primitive cell, in our DFT code (160 atoms): 24 s on one H200.", "r²SCAN in our DFT code: both charges' relaxations, the points of both curves, and the searches for lower electronic states (160 atoms): 1,328 s on 32 vCPUs (Intel Xeon 6975P-C).", "r²SCAN relaxation of the perfect supercell, and band edges in the primitive cell, in our DFT code (160 atoms): 27 s on 32 vCPUs (AMD EPYC)."]}